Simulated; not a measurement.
{"title": "A matched pair for the selective deposition of Mo: Mo(cht)(CO)₃, with BuPO₃H₂ as the inhibitor, on Mo(110) and on SiO₂", "precursor": "Mo(cht)(CO)₃ [tricarbonyl(cycloheptatriene)molybdenum]", "inhibitor": "BuPO₃H₂ [butylphosphonic acid]", "co-reactant": "H₂ [hydrogen]", "series": ["Selective deposition: each precursor, after BuPO₃H₂ [butylphosphonic acid], on two surfaces. The first is bare Mo(110), and the second is amorphous SiO₂ with 4.1 OH per nm²", "Selective deposition: Mo(cht)(CO)₃ [tricarbonyl(cycloheptatriene)molybdenum], after each inhibitor, on two surfaces. The first is bare Mo(110), and the second is amorphous SiO₂ with 4.1 OH per nm²"], "method": "Plane-wave PAW DFT, on periodic slabs. Learned potentials quenched any glass and proposed the poses and paths, and r²SCAN+rVV10 refined the lowest, so it gives the structures, bond lengths and charges. The other functionals' energies are single points on those structures, with hybrids only where the slab has a gap. A lower pose or path may exist, and only a few sorts of first reaction were searched. On a layer those were up to three sorts at what is left of the surface, and one attack on the inhibitor.", "known_errors": "Such calculations failed our test of whether they predict a measured selectivity. A kinetic rule, which we fixed beforehand, turned their energies into a call of growth on one surface, on the other, or with no selectivity. It was right for 22 of 50 published cases (44%), where always saying “no selectivity” is right for 25. Of the 25 selective cases it got 6 and had 3 backwards, and it called 9 of the other 25 selective. Where all the functionals agreed it was right for 19 of 38. On 24 further cases it got 11, as does that same guess. This tests the slabs, the energies and that rule together, and says nothing of any one energy's accuracy. The simpler comparisons of rates that are given here weren't tested themselves, and neither they nor the methods' agreement should be read as a forecast of whether or where a film grows. Each surface is one small, ideal patch, which is taken to stay as it is. A rate is that of the most reactive site that was found, however scarce, so a face with few such sites can seem as reactive as one with many. Steps, grain boundaries, dirt, later reactions, the precursor's decomposition in the gas and the growth of nuclei are left out, so a ratio of first steps' rates isn't a film's selectivity. This method's transition states missed our check against measurements: r²SCAN+rVV10 put 18 of 19, mostly of small molecules on silicon and metals, lower against the gas than experiments do, and was off by 0.38 eV on average (76% of their mean size, or 3.7 decades in a rate at 250 °C), and rev-vdW-DF2 by 0.30 eV (59%). A second check judged r²SCAN+rVV10's mean errors by pass marks that we fixed beforehand. Its measurements are mostly of small molecules, and its desorptions mostly of weakly bound ones, near 200 K. The 55 free-energy barriers to desorption from metals were 22% off, mostly too high, which passes, but is no better than guessing one value for all (rev-vdW-DF2 was 30% off, mostly too low, and misses). Without Au and Ag r²SCAN+rVV10's error is 32%, which would miss. The 31 on bare oxides and graphite were 18% off, which passes (rev-vdW-DF2 was 29% off, and misses). The 20 prefactors of desorption were 1.5 decades off, mostly too high, which only just passes, but is no better than guessing one value for all. The 16 free-energy barriers to a first reaction on metals were 26% off, mostly too low, which misses (rev-vdW-DF2 was 26% off, mostly too low, and misses). The 14 free-energy barriers to a layer's decomposition on metals were 51% off, mostly too high, which misses, and is no better than guessing one value for all (rev-vdW-DF2 was 50% off, and misses). The worst was four times too high, in a perfect layer that left its fragments no free site, and 3 more layers gave no value. The 10 chances that a precursor reacts at a collision were 4.2 decades off, too high in 8, which misses, and is no better than guessing one value for all (rev-vdW-DF2 was 4.0 decades off, too high in 8, and misses). About half of those references are our estimates from the dose that saturates a face, whereas the calculation is for its best site. The 12 chances that H₂ or CH₄ reacts at a collision with a metal were 1.6 decades off, too high in 12, which passes (rev-vdW-DF2 was 1.0 decades off, too high in 10, and passes). The 43 full layers' densities were 27% off, which misses. On metals the outcome was right for 42 of 43 molecules that react on heating, and 18 of 27 that leave whole, which misses. Another 5 of its slowest cases hadn't ended. No rate was checked for a precursor of Mo, Ru or Hf, on a native oxide, or for any precursor on a layer. The SiO₂ slab isn't in its lowest form. The values here count from the slab as it was prepared, unless they say otherwise.", "definitions": "Energies are electronic ones, in eV, with no zero-point term. A binding energy, a top and a reaction energy count from the surface and the molecule apart, and are negative where they lie lower. A reaction's top is its highest saddle, or what stands in for one, and its products may lie higher still. Its barrier is that top above the whole molecule's bound state, as it's given. No barrier was searched between that state and the gas or a path's start, so the desorption barrier is taken as the binding's size. A reaction's values are those of the site where its path was followed, and its product may lie lower at another. A table of the fastest reaction's rates takes each method's own fastest at each temperature. But on a layer each reaction's way in from the gas was followed too, and gives the top where it's the harder step. A layer's loss counts from the intact layer, with any co-reactant apart. It's that of one of the better-held molecules, so a weaker one may go sooner, and the last ones later. A method that has no value for it is given r²SCAN+rVV10's in the fates. Those and the uptakes are a freshly dosed layer's, before any co-reactant. A star marks what is bound to the surface, and ·H a molecule or ligand that has taken up a hydrogen.", "rates": {"about": "Rates are by transition-state theory, from each named method's energies on r²SCAN+rVV10's structures, with a value for each temperature. The spread is the range of the methods' logarithms. rev-vdW-DF2 and optB88-vdW are close kin, so their agreement shows little. Gases are ideal, with their translation, rigid rotation, symmetry number and spin. Calculated vibrations are r²SCAN+rVV10's harmonic ones, of the whole molecule and of the surface's light atoms that it engages. A small imaginary one counts as real, and any under 50 cm⁻¹ is raised to that. Estimated vibrations come from a rule of ours, which turns a gas's rigid motions into soft vibrations and is fitted to calculated ones, so their prefactors are only typical ones. On 919 calculated states, most of them outside that fit, it misses the free energy's thermal part by 12% on average (about 13-fold in a rate at 280 °C), and by far more with bulky ligands, so it's shifted to match a like calculated state where there is one. For a bulky precursor that is bonded or reacting on an insulator's layer, that shift instead comes from fits of ours to how tightly its structure is held, made on about 4,000 calculated states. With each face left out in turn, they miss those states' thermal part by 5% on average (about threefold in a rate at 250 °C). They're less sure in the most crowded states, and at a top that is no saddle. On a conductor's layer the same fits are used, and are less sure, since they were made on insulators. They're corrected there by half of their mean miss on the clean face, for that precursor or else for others. Every site is taken to cover 0.2 nm², to match the calculated one, to ignore its neighbours and to trap each molecule that strikes it while it's empty. Desorption follows from that by detailed balance. “At once” marks a constant over kT/h, about 10¹³ s⁻¹, where this theory fails and no spread is given. A reaction's rate is how fast an unreacted site is converted for good, if that were its only reaction. A product can fall back until its by-product leaves, or until a further step uses it up, which is assumed to take a second. Only the time that a site spends unreacted is counted, so a rate can exceed that step's. A layer's group that leaves as a molecule counts as lost only once it's in the gas. An H atom that splits off an arriving molecule on a metal is assumed not to return. The rate includes the wait for a molecule, so it can't exceed the collisions, and methods that all reach that limit may still differ on the barrier. Tunnelling, other conformers and a weakly bound molecule's free gliding are left out, so the spread isn't the whole error. These are single steps on an ideal face, and not rates of growth.", "celsius": [150, 250, 350], "pressures_Pa": {"precursor": 10, "inhibitor": 100, "co-reactant": 100}}, "surfaces": {"Mo(110)": {"is": "bare Mo(110)", "work_function_eV": {"r²SCAN+rVV10": 4.74}}, "SiO₂": {"is": "amorphous SiO₂ with 4.1 OH per nm²", "note": "This is one patch of 1.5 nm² of one glass, whose sites differ from each other and from other patches'. It has strained small rings, and hollows about 5 Å deep.", "slab's_band_edges_from_the_vacuum_eV": {"r²SCAN+rVV10": {"highest_filled": -8.15, "lowest_empty": -1.93}, "HSE06-D3(BJ)": {"highest_filled": -9.09, "lowest_empty": -1.75}}}}, "precursor_on_the_clean_surfaces": {"Mo(110)": {"cell": "1.12 nm², 64 atoms before the gas, 3×3 k-points and 540 eV", "doubts": ["Some of these results are doubtful; see the notes after them."], "whole_molecule": {"held_by": "4 bonds between its Mo and the face's Mo, 10 bonds between its C and the face's Mo and 4 bonds between its O and the face's Mo", "shortest_distances_Å": {"its Mo to the face's Mo": 2.72, "its C to the face's Mo": 2.2, "its O to the face's Mo": 2.12}, "its_most_stretched_bond": "Mo–C, by 48%", "bader_charge_of_the_bound_molecule_e": -2.9, "binding_energy_eV": {"r²SCAN+rVV10": -5.95, "rev-vdW-DF2": -5.33, "optB88-vdW": -4.95, "spread": "1.00 eV (17%)"}, "vibrations": "calculated", "desorption": {"log10_prefactor_per_second_at_250_C": 20.7, "log10_rate_constant_per_second": {"r²SCAN+rVV10": [-52.1, -38.1, -28.7], "rev-vdW-DF2": [-32.1, -23.7], "optB88-vdW": [-40.2, -28.5, -20.6]}}}, "fastest_reaction_by_r²SCAN+rVV10_at_250_C": {"equation": "Mo(cht)(CO)₃ → Mo(cht)(CO)₂* + CO*", "doubts": ["Some of these results are doubtful; see the notes after them."], "sort": "scission of its Mo–CO bond", "lengths_at_its_top_Å": {"Mo–C, parting": 2.58}, "bader_charge_of_the_gas's_atoms_at_its_end_e": -3.26, "reaction_energy_eV": {"r²SCAN+rVV10": -6.26, "rev-vdW-DF2": -5.57, "optB88-vdW": -5.29, "spread": "0.97 eV (15%)"}, "vibrations": "calculated", "log10_prefactor_per_second_at_250_C": 12.4, "notes_on_the_results": {"doubts": ["By r²SCAN+rVV10 at 250 °C its product mostly falls back, so its rate rests on the assumed further step, and would be higher if that is quicker, as when its parts move apart on the metal or one of them desorbs.", "One of its bonds parts where no saddle was located, so its saddle is that of another stage.", "Its reaction energy is that of a lower form of the product, to which no way was calculated."]}}, "notes_on_the_results": {"doubts": ["The bound molecule has a bond far longer than in the gas (Mo–C, by 48%), so it's only loosely called whole. Its binding, and the barriers that count from it, are those of a molecule that has already opened or partly come apart."]}}, "SiO₂": {"cell": "1.45 nm², 101 atoms before the gas, 1×1 k-points and 540 eV", "doubts": ["The loss of its triene wasn't among the sorts that were searched, and might be faster than any that is given."], "whole_molecule": {"held_by": "2 hydrogen bonds between its O and the face's H", "shortest_distances_Å": {"its O to the face's H": 1.8}, "its_most_stretched_bond": "Mo–C, by 3%", "bader_charge_of_the_bound_molecule_e": 0.03, "binding_energy_eV": {"r²SCAN+rVV10": -1.15, "rev-vdW-DF2": -1.04, "optB88-vdW": -1.39, "HSE06-D3(BJ)": -1.27, "ωB97M-V": -1.16, "spread": "0.35 eV (30%)"}, "vibrations": "calculated", "desorption": {"log10_prefactor_per_second_at_250_C": 19.2, "log10_rate_constant_per_second": {"r²SCAN+rVV10": [6.8, 9.2, 10.8], "rev-vdW-DF2": [8.1, 10.3, 11.7], "optB88-vdW": [4.0, 6.9, 8.8], "HSE06-D3(BJ)": [5.3, 8.0, 9.8], "ωB97M-V": [6.7, 9.1, 10.7], "spread": [4.1, 3.4, 2.9]}}}, "fastest_reaction_by_r²SCAN+rVV10_at_250_C": {"equation": "O–H* + Mo(cht)(CO)₃ → O–Mo(CO)₃(cht·H)*", "doubts": ["Some of these results are doubtful; see the notes after them."], "sort": "addition of the face's O–H to its cht ligand and its Mo", "lengths_at_its_top_Å": {"O–H, parting": 1.39, "H–C, forming": 1.4, "Mo–O, forming": 3.32}, "bader_charge_of_the_gas's_atoms_at_its_end_e": 0.75, "reaction_energy_eV": {"r²SCAN+rVV10": -1.12, "rev-vdW-DF2": -1.01, "optB88-vdW": -1.33, "HSE06-D3(BJ)": -1.15, "ωB97M-V": -1.28, "spread": "0.32 eV (29%)"}, "vibrations": "calculated", "log10_prefactor_per_second_at_250_C": 13.8, "notes_on_the_results": {"doubts": ["By r²SCAN+rVV10 at 250 °C its product mostly falls back, so its rate rests on the assumed further step, and would be higher if that is quicker.", "A path with a saddle 0.14 eV lower was passed over, for its poorer product or its other stages."]}}, "other_reactions": [{"equation": "Mo(cht)(CO)₃ → Mo(cht)(CO)₂* + CO", "r²SCAN+rVV10": {"reaction_energy_with_the_by_product_in_the_gas_eV": 0.73}}]}}, "inhibitor_on_the_clean_surfaces": {"Mo(110)": {"cell": "1.12 nm², 64 atoms before the gas, 3×3 k-points and 540 eV", "whole_molecule": {"held_by": "2 bonds between its O and the face's Mo", "shortest_distances_Å": {"its O to the face's Mo": 2.25}, "its_most_stretched_bond": "P–O, by 4%", "bader_charge_of_the_bound_molecule_e": -0.18, "binding_energy_eV": {"r²SCAN+rVV10": -2.02, "rev-vdW-DF2": -1.75, "optB88-vdW": -1.84, "spread": "0.27 eV (13%)"}, "vibrations": "calculated", "desorption": {"log10_prefactor_per_second_at_250_C": 19.0, "log10_rate_constant_per_second": {"r²SCAN+rVV10": [-4.9, -0.3, 2.8], "rev-vdW-DF2": [-1.8, 2.2, 4.9], "optB88-vdW": [-2.9, 1.3, 4.2], "spread": [3.1, 2.5, 2.1]}}}, "fastest_reaction_by_r²SCAN+rVV10_at_250_C": {"equation": "BuPO₃H₂ → O₂P(OH)Bu* + H*, by O–H scission", "doubts": ["Some of these results are doubtful; see the notes after them."], "sort": "scission of its O–H bond", "lengths_at_its_top_Å": {"O–H, parting": 1.22}, "bader_charge_of_the_gas's_atoms_at_its_end_e": -1.27, "reaction_energy_eV": {"r²SCAN+rVV10": -3.9, "rev-vdW-DF2": -3.47, "optB88-vdW": -3.57, "spread": "0.43 eV (11%)"}, "vibrations": "calculated", "log10_prefactor_per_second_at_250_C": 12.9, "notes_on_the_results": {"doubts": ["Its reaction energy is that of a lower form of the product, to which no way was calculated."]}}, "other_reactions": [{"equation": "BuPO₃H₂ → C₄H₁₀O₃P* + H*, by C–H scission", "doubts": ["Some of these results are doubtful; see the notes after them."], "r²SCAN+rVV10": {"reaction_energy_eV": -2.58}, "notes_on_the_results": {"doubts": ["Its reaction energy is that of a lower form of the product, to which no way was calculated."]}}, {"equation": "BuPO₃H₂ → PC₄H₁₁O₂* + O*", "doubts": ["Some of these results are doubtful; see the notes after them."], "r²SCAN+rVV10": {"reaction_energy_eV": -3.51}, "notes_on_the_results": {"doubts": ["Its reaction energy is that of a lower form of the product, to which no way was calculated."]}}]}, "SiO₂": {"cell": "1.45 nm², 101 atoms before the gas, 1×1 k-points and 540 eV", "whole_molecule": {"held_by": "2 hydrogen bonds between its O and the face's H and 2 hydrogen bonds between its H and the face's O", "shortest_distances_Å": {"its O to the face's H": 1.61, "its H to the face's O": 1.77}, "bader_charge_of_the_bound_molecule_e": 0.02, "binding_energy_eV": {"r²SCAN+rVV10": -1.62, "rev-vdW-DF2": -1.52, "optB88-vdW": -1.73, "HSE06-D3(BJ)": -1.7, "ωB97M-V": -1.57, "spread": "0.21 eV (13%)"}, "vibrations": "calculated", "desorption": {"log10_prefactor_per_second_at_250_C": 20.7, "log10_rate_constant_per_second": {"r²SCAN+rVV10": [2.3, 5.8, 8.2], "rev-vdW-DF2": [3.5, 6.8, 9.0], "optB88-vdW": [1.0, 4.8, 7.3], "HSE06-D3(BJ)": [1.3, 5.0, 7.5], "ωB97M-V": [2.9, 6.3, 8.6], "spread": [2.5, 2.0, 1.7]}}}, "fastest_reaction_by_r²SCAN+rVV10_at_250_C": {"equation": "OH* + BuPO₃H₂ → O₂P(OH)Bu* + H₂O", "sort": "condensation of its O–H with the face's O–H group", "lengths_at_its_top_Å": {"O–H, parting": 1.57, "Si–O, parting": 2.0, "H–O, forming": 1.0, "Si–O, forming": 1.71}, "reaction_energy_with_the_by_product_in_the_gas_eV": {"r²SCAN+rVV10": -0.85, "rev-vdW-DF2": -0.8, "optB88-vdW": -0.96, "HSE06-D3(BJ)": -0.97, "ωB97M-V": -0.88, "spread": "0.17 eV (20%)"}, "the_same_with_the_product_settled_to_a_lower_form_which_the_rates_do_not_use_eV": {"r²SCAN+rVV10": -1.06, "rev-vdW-DF2": -1.01, "optB88-vdW": -1.19, "HSE06-D3(BJ)": -1.18, "ωB97M-V": -1.04, "spread": "0.18 eV (17%)"}, "desorption_barrier_of_the_by_product_eV": {"r²SCAN+rVV10": 0.46, "rev-vdW-DF2": 0.36, "optB88-vdW": 0.41, "HSE06-D3(BJ)": 0.38, "ωB97M-V": 0.41, "spread": "0.10 eV (22%)"}, "vibrations": "calculated", "log10_prefactor_per_second_at_250_C": 12.1}, "other_reactions": [{"equation": "BuPO₃H₂ → O₂P(OH)Bu* + H*, by O–H scission, opening one of the face's Si–O bonds", "doubts": ["Some of these results are doubtful; see the notes after them."], "r²SCAN+rVV10": {"reaction_energy_eV": -1.45}, "notes_on_the_results": {"doubts": ["At 250 °C its product mostly falls back.", "Its top has no imaginary vibration among the atoms that were moved, so it's very flat, or needs more of the face to move.", "Its reaction energy is that of a lower form of the product, to which no way was calculated."]}}]}}, "inhibitor_layers": {"Mo(110)": {"form": "a layer of PC₄H₁₀O₃ from BuPO₃H₂, held by O–Mo bonds (BuPO₃H₂ → PC₄H₁₀O₃* + ½ H₂)", "doubts": ["Some of these results are doubtful; see the notes after them."], "height_Å": 8.9, "bonds_to_the_face": {"O–Mo": {"for_each_molecule": 2.8, "mean_Å": 2.26}}, "share_of_the_face_hidden_from_above": 1.0, "widest_opening_from_above_Å": 0.0, "widest_opening_with_one_missing_Å": 0.2, "energy_of_adding_the_first_eV": {"r²SCAN+rVV10": -3.11, "rev-vdW-DF2": -2.81, "optB88-vdW": -2.94, "spread": "0.30 eV (10%)"}, "loss_by_heat": {"equation": "2 PC₄H₁₀O₃* → PC₄H₁₀O₂* + PC₄H₉O₃* + HO*", "doubts": ["An acid's layer on a metal may also decompose by C–H scission, which wasn't searched, and so may go far sooner than this.", "Some of these results are doubtful; see the notes after them."], "reaction_energy_eV": {"r²SCAN+rVV10": 0.24, "rev-vdW-DF2": 0.19, "optB88-vdW": 0.3, "spread": "0.11 eV (46%)"}, "vibrations": "calculated and estimated", "notes_on_the_results": {"doubts": ["In 2 PC₄H₁₀O₃* → PC₄H₁₀O₂* + PC₄H₉O₃* + HO* nothing was followed to the gas. Its products lie where the path ended, which may be far above their lowest places. So the molecule may decompose nearly as fast as it crosses that top.", "No result was reached for P–C scission, which might be fast."]}}, "loss_by_H₂": {"equation": "C₄H₁₀O₃P* + H₂ → BuPO₃H₂ + H*", "doubts": ["Some of these results are doubtful; see the notes after them."], "vibrations": "calculated", "notes_on_the_results": {"doubts": ["Another proposed path, which might be lower, came to nothing in DFT.", "A stretch of its way has no located saddle, and a higher one may lie there.", "This is of H₂'s binding. No bound state of the whole molecule was found.", "The layer is crowded, in that its weakest molecule gains 1.9 eV less than a lone one in r²SCAN+rVV10. Any one molecule's loss can relieve that, so a fast loss may only thin the layer."]}}, "notes_on_the_results": {"doubts": ["The program warned of the cell with 10 molecules (density in vacuum)."]}}, "SiO₂": {"form": "a layer of PC₄H₁₀O₃ from BuPO₃H₂, held by O–Si bonds, in place of some of the face's OH (BuPO₃H₂ + OH* → PC₄H₁₀O₃* + H₂O)", "molecules_in_the_cell": 5, "molecules_per_nm2": 3.4, "height_Å": 6.0, "bonds_to_the_face": {"O–Si": {"for_each_molecule": 1.0, "mean_Å": 1.62}}, "hydrogen_bonds": {"the face's O–H to its O": {"for_each_molecule": 0.2, "mean_Å": 1.59}, "its O–H to the face's O": {"for_each_molecule": 0.2, "mean_Å": 1.89}}, "share_of_the_face_hidden_from_above": 0.88, "widest_opening_from_above_Å": 2.2, "widest_opening_with_one_missing_Å": 2.9, "face's_protons_left_in_the_cell": {"O–H": 1}, "energy_of_adding_the_first_eV": {"r²SCAN+rVV10": -1.03, "rev-vdW-DF2": -1.0, "optB88-vdW": -1.17, "HSE06-D3(BJ)": -1.16, "ωB97M-V": -1.01, "spread": "0.17 eV (17%)"}, "loss_by_heat": {"equation": "C₄H₁₀O₃P* + H* → BuPO₃H₂", "doubts": ["Some of these results are doubtful; see the notes after them."], "note": "In r²SCAN+rVV10 its top is crossed far faster than this, and the rate is set by the escape of what leaves.", "reaction_energy_with_the_by_product_in_the_gas_eV": {"r²SCAN+rVV10": 3.76, "rev-vdW-DF2": 3.46, "optB88-vdW": 3.73, "HSE06-D3(BJ)": 3.72, "ωB97M-V": 3.72, "spread": "0.30 eV (8%)"}, "vibrations": "calculated", "notes_on_the_results": {"doubts": ["The layer is crowded, in that its weakest molecule gains 0.4 eV less than a lone one in r²SCAN+rVV10. Any one molecule's loss can relieve that, so a fast loss may only thin the layer.", "At the end of the path of C₄H₁₀O₃P* + H* → BuPO₃H₂, what should leave has given a proton away, and is still bonded to the face's Si. So that state isn't the equation's products, and no energy is given for those on the surface."]}}, "loss_by_H₂": {"equation": "C₄H₁₀O₃P* + H₂ → BuPO₃H₂ + H*", "doubts": ["Some of these results are doubtful; see the notes after them."], "vibrations": "calculated", "notes_on_the_results": {"doubts": ["The layer is crowded, in that its weakest molecule gains 0.4 eV less than a lone one in r²SCAN+rVV10. Any one molecule's loss can relieve that, so a fast loss may only thin the layer."]}}}}, "precursor_on_a_full_layer": {"Mo(110)": {"note": "These take the layer as given, though r²SCAN+rVV10 doesn't show it to stay at 350 °C.", "cell": "1.54 nm², with 250 atoms in the slab and its layer, 2×2 k-points and a cutoff of 540 eV", "whole_molecule": {"held_by": "no bond or hydrogen bond, going by distances", "shortest_distances_Å": {"its H to an inhibitor's H": 2.27}, "height_of_its_Mo_above_the_undisturbed_layer's_highest_heavy_atom_Å": 3.7, "bader_charge_of_the_bound_molecule_e": -0.13, "binding_energy_eV": {"r²SCAN+rVV10": -0.49, "rev-vdW-DF2": -0.43, "optB88-vdW": -0.63, "spread": "0.20 eV (41%)"}, "vibrations": "estimated", "desorption": {"log10_rate_constant_per_second": {"r²SCAN+rVV10": ["at once", "at once", "at once"], "rev-vdW-DF2": ["at once", "at once", "at once"], "optB88-vdW": [11.8, 13.0, "at once"]}}}}, "SiO₂": {"cell": "1.45 nm², with 181 atoms in the slab and its layer, 1×1 k-points and a cutoff of 540 eV", "whole_molecule": {"held_by": "no bond or hydrogen bond, going by distances", "shortest_distances_Å": {"its H to an inhibitor's O": 2.38}, "height_of_its_Mo_above_the_undisturbed_layer's_highest_heavy_atom_Å": 0.4, "bader_charge_of_the_bound_molecule_e": -0.01, "binding_energy_eV": {"r²SCAN+rVV10": -0.76, "rev-vdW-DF2": -0.68, "optB88-vdW": -0.98, "HSE06-D3(BJ)": -0.78, "ωB97M-V": -0.82, "spread": "0.30 eV (39%)"}, "vibrations": "estimated", "desorption": {"log10_prefactor_per_second_at_250_C": 17.9, "log10_rate_constant_per_second": {"r²SCAN+rVV10": [11.5, 12.8, "at once"], "rev-vdW-DF2": [12.4, "at once", "at once"], "optB88-vdW": [9.0, 10.7, 11.8], "HSE06-D3(BJ)": [11.3, 12.6, "at once"], "ωB97M-V": [10.8, 12.2, 13.1], "spread": [3.4, null, null]}}}, "fastest_reaction_by_r²SCAN+rVV10_at_250_C": {"equation": "[C₄H₁₀O₃P]* + Mo(cht)(CO)₃ → [C₄H₁₀O₃P]Mo(cht)(CO)₂* + CO, where the inhibitor's group is in square brackets", "doubts": ["Some of these results are doubtful; see the notes after them."], "sort": "an attack at a lone pair of the inhibitor's O", "lengths_at_its_top_Å": {"Mo–C, parting": 2.81, "Mo–O, forming": 2.31}, "reaction_energy_with_the_by_product_in_the_gas_eV": {"r²SCAN+rVV10": 0.9, "rev-vdW-DF2": 1.1, "optB88-vdW": 0.68, "HSE06-D3(BJ)": 0.92, "ωB97M-V": 0.41, "spread": "0.69 eV (77%)"}, "desorption_barrier_of_the_by_product_eV": {"r²SCAN+rVV10": 0.27, "rev-vdW-DF2": 0.25, "optB88-vdW": 0.35, "HSE06-D3(BJ)": 0.28, "ωB97M-V": 0.29, "spread": "0.10 eV (37%)"}, "vibrations": "estimated", "log10_prefactor_per_second_at_250_C": 13.2, "notes_on_the_results": {"doubts": ["Its saddle wasn't followed down to the reactants and the products."]}}, "other_reactions": [{"equation": "O–H* + Mo(cht)(CO)₃ → O–Mo(CO)₃(cht·H)*", "doubts": ["Some of these results are doubtful; see the notes after them."], "r²SCAN+rVV10": {"reaction_energy_eV": 1.09}, "notes_on_the_results": {"doubts": ["At 250 °C its product mostly falls back.", "Its saddle wasn't followed down to the reactants and the products.", "Other bonds changed too, or an inhibitor was pushed up, and the energies include that."]}}]}}, "precursor_on_a_layer_with_one_molecule_missing": {"Mo(110)": {"note": "These take the layer as given, though r²SCAN+rVV10 doesn't show it to stay at 350 °C.", "cell": "1.54 nm², with 232 atoms in the slab and its layer, 2×2 k-points and a cutoff of 540 eV", "whole_molecule": {"held_by": "no bond or hydrogen bond, going by distances", "shortest_distances_Å": {"its H to an inhibitor's H": 2.1}, "height_of_its_Mo_above_the_undisturbed_layer's_highest_heavy_atom_Å": 3.1, "bader_charge_of_the_bound_molecule_e": -0.18, "binding_energy_eV": {"r²SCAN+rVV10": -0.58, "rev-vdW-DF2": -0.51, "optB88-vdW": -0.75, "spread": "0.24 eV (41%)"}, "vibrations": "estimated", "desorption": {"log10_rate_constant_per_second": {"r²SCAN+rVV10": [12.4, "at once", "at once"], "rev-vdW-DF2": ["at once", "at once", "at once"], "optB88-vdW": [10.3, 11.8, 12.7]}}}, "notes_on_the_results": {"doubts": ["The search met a form of the layer that lies 0.32 eV below the one that it was given, and its energies count from that."]}}, "SiO₂": {"cell": "1.45 nm², with 165 atoms in the slab and its layer, 1×1 k-points and a cutoff of 540 eV", "doubts": ["Some of these results are doubtful; see the notes after them."], "whole_molecule": {"held_by": "no bond or hydrogen bond, going by distances", "shortest_distances_Å": {"its H to an inhibitor's O": 2.22}, "height_of_its_Mo_above_the_undisturbed_layer's_highest_heavy_atom_Å": -2.1, "bader_charge_of_the_bound_molecule_e": 0.0, "binding_energy_eV": {"r²SCAN+rVV10": -0.64, "rev-vdW-DF2": -0.58, "optB88-vdW": -1.03, "HSE06-D3(BJ)": -0.71, "ωB97M-V": -0.78, "spread": "0.45 eV (70%)"}, "vibrations": "estimated", "desorption": {"log10_prefactor_per_second_at_250_C": 17.9, "log10_rate_constant_per_second": {"r²SCAN+rVV10": [11.6, 12.9, "at once"], "rev-vdW-DF2": [12.4, "at once", "at once"], "optB88-vdW": [7.0, 9.1, 10.5], "HSE06-D3(BJ)": [10.8, 12.1, 13.1], "ωB97M-V": [10.0, 11.5, 12.5], "spread": [5.4, null, null]}}}, "fastest_reaction_by_r²SCAN+rVV10_at_250_C": {"equation": "[C₄H₁₀O₃P]* + Mo(cht)(CO)₃ → [C₄H₁₀O₃P]Mo(cht)(CO)₂* + CO, where the inhibitor's group is in square brackets", "doubts": ["Some of these results are doubtful; see the notes after them."], "sort": "an attack at a lone pair of the inhibitor's O", "lengths_at_its_top_Å": {"Mo–C, parting": 2.63, "Mo–O, forming": 2.31}, "reaction_energy_with_the_by_product_in_the_gas_eV": {"r²SCAN+rVV10": 0.52, "rev-vdW-DF2": 0.58, "optB88-vdW": 0.19, "HSE06-D3(BJ)": 0.41, "ωB97M-V": 0.11, "spread": "0.47 eV (90%)"}, "desorption_barrier_of_the_by_product_eV": {"r²SCAN+rVV10": 0.11, "rev-vdW-DF2": 0.11, "optB88-vdW": 0.14, "HSE06-D3(BJ)": 0.13, "ωB97M-V": 0.07, "spread": "0.07 eV (64%)"}, "vibrations": "calculated and estimated", "log10_prefactor_per_second_at_250_C": 13.2, "notes_on_the_results": {"doubts": ["Its saddle wasn't followed down to the reactants and the products."]}}, "other_reactions": [{"equation": "O–H* + Mo(cht)(CO)₃ → O–Mo(CO)₃(cht·H)*", "r²SCAN+rVV10": {"reaction_energy_eV": 0.48}, "notes_on_the_results": {"doubts": ["At 250 °C its product mostly falls back."]}}], "notes_on_the_results": {"doubts": ["D3's coefficients for Mo switch near these structures, by a step of about 0.11 eV for each such atom, so HSE06-D3(BJ)'s values are less sure."]}}}, "comparison": {"about": "These are calculated steps on ideal slabs, and no forecast of whether or where a film grows, even where the methods agree. A rule that we built on such steps called 22 of 50 published cases of selective deposition rightly (44%), where always saying “no selectivity” gets 25. What follows comes from the same states as the rates above. The precursor's uptake is how often an empty site gains it for at least a second. Where the bound molecule stays that long, every collision is assumed to count, less any that a calculated saddle before that state turns back. Otherwise it's the collisions times the chance of its likeliest reaction that leaves its central atom there. It has a range where a product can fall back or carry that atom off, or where the whole molecule, if it ignored its neighbours, would fill most sites but leaves within a second, as the further step that uses that state up takes a second or no time. Where r²SCAN+rVV10 has a by-product leave within that second, its calculated exit is the further step, and gives no range. By our own criterion the inhibitor stays where a lone molecule takes the layer's form within 100 s at 100 Pa, and then can't return to the gas within a second. A form that loses an H to a metal, or an acidic one to a bare metallic nitride's N or a metal's adsorbed O (whose hop to the metal is assumed), stays instead unless it's over 0.2 eV uphill in free energy, with that H adsorbed or gone as H₂ at 0.1 Pa, and always where we lack the H's energy. The layer is then taken to be complete, unless heat removes one of its molecules, or takes one over the top of a scission on a metal (other than a β hydrogen's), within a second, which may only thin it, and the precursor then has no rate. Nor has it where a form that wouldn't last crosses such a top, or loses one of two fragments other than H, sooner than it returns to the gas. Otherwise, where no form stays the surface is taken to be clean, though a few molecules may still break there, and where only another form does, whose layer wasn't calculated, the precursor has no rate. A layer is full by our own cut-off on what a further molecule gains, and a missing molecule's site is as it was before the inhibitor came. Further bonds, cross-links and reactions of a molecule's leftover ligands are left out, and only a few sorts of loss were searched. A form that has given off a by-product is assumed not to return, though on a hydroxylated oxide it might, by taking a neighbouring OH's proton.", "the_inhibitor's_fate": {"Mo(110)": {"note": "These leave out a possible way of decomposing, which wasn't searched.", "r²SCAN+rVV10": ["stays", "stays", "thins or decomposes"], "rev-vdW-DF2": ["stays", "stays but may not fill its layer", "thins or decomposes"], "optB88-vdW": ["stays", "stays", "thins or decomposes"]}, "SiO₂": {"r²SCAN+rVV10": ["stays", "stays", "stays"], "rev-vdW-DF2": ["stays", "stays", "stays"], "optB88-vdW": ["stays", "stays", "stays"], "HSE06-D3(BJ)": ["stays", "stays", "stays"], "ωB97M-V": ["stays", "stays", "stays"]}}, "log10_of_the_precursor's_uptake_on_Mo(110)_over_that_on_SiO₂": {"without the inhibitor": {"r²SCAN+rVV10": [6.4, "5.8 to 8.5", "5.7 to 10.0"], "rev-vdW-DF2": ["5.8 to 7.6", "5.8 to 9.6", "5.7 to 11.0"], "optB88-vdW": ["0.0 to 3.7", "2.8 to 6.5", "3.2 to 8.3"], "spread": [6.4, 3.1, 2.7]}}, "at_250_C": {"the inhibitor": "By r²SCAN+rVV10, on Mo(110) the inhibitor stays, and on SiO₂ it stays. On Mo(110) heat breaks up a better-held molecule of the layer in very roughly 10^2 s (2 PC₄H₁₀O₃* → PC₄H₁₀O₂* + PC₄H₉O₃* + HO*, +0.2 eV), though its fragments may rejoin. What that leaves can differ from the calculated gap. On Mo(110) the layer may decompose far sooner than calculated, by a scission that wasn't searched. The film's own surface is like Mo(110), so in this model further doses of the inhibitor would fare on the film as they do there.", "without the inhibitor": "By r²SCAN+rVV10, on Mo(110) the precursor binds by 5.9 eV and stays, and is assumed to be taken up at every collision, which is an upper limit, as any barrier on its way in is left out. On Mo(110) its bound state already has a bond far longer than in the gas, and so is partly reacted. On SiO₂ the precursor is taken up by reacting (O–H* + Mo(cht)(CO)₃ → O–Mo(CO)₃(cht·H)*), at about 10^-4 s⁻¹, or at about 10^-2 s⁻¹ if that product, which can fall back, is used up at once. On SiO₂ that reaction may have an easier way than the one that is given, so the rate may be too low. Its calculated uptake is at least tenfold faster on Mo(110) by all 3 methods."}}, "run_times": {"about": "Measured hours of all the calculations that this pair draws on, most of which other records share. A card is a GPU.", "programs": ["dft", "dft", "PET-MAD-S 1.6.0", "dft-python", "simple-dftd3 1.7"], "r²SCAN+rVV10": {"core_hours": 3008.12, "card_hours": 0.6}, "rev-vdW-DF2": {"core_hours": 231.09}, "optB88-vdW": {"core_hours": 299.72}, "HSE06-D3(BJ)": {"core_hours": 41.47, "card_hours": 0.19}, "ωB97M-V": {"core_hours": 268.01, "card_hours": 0.39}, "searches, and other runs": {"core_hours": 1514.5, "card_hours": 0.34}}}